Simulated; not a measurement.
{"formula": "FeV3O8", "space_group": "C2", "property": "relaxed structure and formation energy", "method": {"name": "r²SCAN+U (U = 2.5 eV on Fe and 1 eV on V)", "program": "dft", "known_error": "On oxides and halides with a U in our tests, it missed measured formation enthalpies by 0.03 eV per atom and volumes by 1% on average. Its competing phases and elements may have used any of our builds. Put on one zero, their energies agreed within 0.13 meV per atom in nine of ten, but about one magnetic run in fifty ended in another state."}, "notes": ["The hull is built from a list of measured and predicted phases of these elements, in the same method. Most of those were relaxed by a learned potential and then loosely by DFT, which in a few left the potential's cell as it was.", "The energies of the metals with a U, and of O₂, F₂ and Cl₂, each have a shift that is fitted to measured formation enthalpies.", "A label such as V1 counts that element's sites, in the structure's order.", "The formation energy is relative to Fe's fitted energy, V's fitted energy and O₂'s fitted energy.", "In our tests on oxides, the gap in r²SCAN with a U missed measured ones by 0.5 eV on average, and was about as often too wide as too narrow.", "r²SCAN+U can choose the wrong magnetic order, or give one to a crystal that really has none."], "caution": "Some of these results are doubtful; see the notes after them.", "structure": {"cell": {"a": 8.136, "b": 8.177, "c": 8.127, "beta": 90.16}, "sites": [["Fe", "2a", 0, 0, 0], ["V", "2b", 0, 0.5248, 0.5], ["V", "4c", 0.2375, 0.2617, 0.7523], ["O", "4c", 0.1032, 0.131, 0.8444], ["O", "4c", 0.1274, 0.6525, 0.3668], ["O", "4c", 0.1306, 0.3957, 0.6292], ["O", "4c", 0.1563, 0.8681, 0.1021]], "relaxed_in": "r²SCAN+U (U = 2.5 eV on Fe and 1 eV on V)", "before_relaxation": {"source": "a calculated one from the Alexandria database", "space_group": "P1", "cell": {"a": 5.822, "b": 5.845, "c": 8.184, "alpha": 89.98, "beta": 89.89, "gamma": 89.93}, "sites": [["Fe", "1a", 0, 0, 0], ["V", "1a", 0.4403, 0.4991, 0.5001], ["V", "1a", 0.5005, 0.9993, 0.7519], ["V", "1a", 0.9405, 0.4999, 0.2476], ["O", "1a", 0.1505, 0.4738, 0.3972], ["O", "1a", 0.2905, 0.9732, 0.9018], ["O", "1a", 0.4656, 0.7846, 0.6072], ["O", "1a", 0.4745, 0.2643, 0.6571], ["O", "1a", 0.6709, 0.4741, 0.3382], ["O", "1a", 0.771, 0.9749, 0.8404], ["O", "1a", 0.9643, 0.7662, 0.1548], ["O", "1a", 0.9757, 0.2858, 0.1025]]}}, "values": {"formation_energy_eV_per_atom": -2.177, "energy_above_hull_meV_per_atom": 91, "band_gap_eV": 0.24, "gap_is_direct": false, "least_direct_gap_eV": 0.64, "density_g_per_cm3": 2.07, "volume_Å3_per_atom": 22.53, "magnetic_order": "ferrimagnetic", "kind_of_order_is_decided_in_this_method": true, "net_moment_μB_per_formula_unit": 3.0, "dimensions_of_bonding": 3, "is_polar": true, "nearest_neighbours_Å": {"V–O": 1.7, "Fe–O": 1.86}, "neighbours": {"Fe": "4 O at 1.86 Å [FeO₄ tetrahedron]", "V1": "4 O at 1.83 Å [VO₄ tetrahedron]", "V2": "4 O (2 at 1.70 and 2 at 1.72 Å) [VO₄ tetrahedron]", "O1 and O4": "1 V at 1.70 Å and 1 Fe at 1.86 Å (V–O–Fe 162°)", "O2 and O3": "2 V at 1.72 to 1.83 Å (174 to 175° apart)"}, "shortest_distances_of_other_pairs_Å": {"Fe–V": 3.52, "V–V": 3.54}, "lowest_mixture_of_other_formulas": [{"formula": "VO2", "space_group": "P2_1/c", "share_of_atoms": 0.5, "formation_energy_eV_per_atom": -2.465, "structure_is_from": "our own calculations"}, {"formula": "Fe2V4O13", "space_group": "P2_1/c", "share_of_atoms": 0.396, "formation_energy_eV_per_atom": -2.169, "structure_is_from": "the Materials Project"}, {"formula": "Fe2O3", "space_group": "R-3c", "share_of_atoms": 0.104, "formation_energy_eV_per_atom": -1.703, "structure_is_from": "the Materials Project"}], "energy_above_that_mixture_meV_per_atom": 91}, "notes_on_the_results": {"notes": ["DFT reaches this structure both by itself and after a learned potential has taken the relaxation's first steps. No distortion of lower symmetry was looked for, except any that an order of spins or orbitals brings, so the crystal may be unstable against one.", "The crystal's relaxation began in space group P1 with 12 atoms in the primitive cell, and ended within 0.03 Å of the higher symmetry of space group C2.", "Through its 4 O, Fe shares corners with 4 V. Through its 4 O, V1 shares corners with 4 V (V–O–V 174 to 175°). Through its 4 O, V2 shares corners with 2 Fe and 2 V (V–O–V 174 to 175°).", "Another structure of this formula, one from Alexandria in space group P-1, lies 73 meV per atom below the crystal. That structure has a formation energy of −2.250 eV per atom and 11.5 Å³ per atom, and is listed with 24 atoms in its primitive cell. On its own mesh of k-points, that structure's gap is 1.0 eV in r²SCAN+U (a full calculation may find another magnetic order, and a gap that differs by about 1 eV).", "Occupations of the d shells' natural orbitals, out of 1 for each spin, with U = 2.5 eV on Fe and 1 eV on V: Fe, majority 0.99 × 5 and minority 0.20 × 2, 0.18, 0.16, 0.13; V1, majority 0.87, 0.86, 0.23, 0.22 × 2 and minority 0.19 × 3, 0.12 × 2; V2, majority 0.37, 0.36, 0.33, 0.32, 0.31 and minority 0.34, 0.33, 0.32, 0.28, 0.27.", "The electrons with a U may settle in several states, and this is the lowest that a search found in this cell.", "The band gap is indirect, from the zone-boundary point k = (0, 1, 0.5) to the zone-boundary point k = (0, 0, 0.5). Both edges of the gap belong to the minority spin. The least direct gap within one spin lies at a point near k = (0, 0.79, 0.5). Here k is in the reciprocal axes of the conventional cell."]}, "run_times": {"relaxation_and_ground_state": ["The learned potential PET-OMat, first guess at the structure, which DFT may not use (12 atoms): 13 s on 4 vCPUs (Intel Xeon).", "r²SCAN+U single point, 16 runs (12 atoms): from 14 s (24 k-points, spin-polarised, light settings) to 35 s (36 k-points, spin-polarised) on 4 vCPUs (AMD EPYC), summing to 6.7 min.", "r²SCAN+U single point, 58 runs (spin-polarised): from 7 s (12 atoms, 48 k-points, light settings) to 40 s (12 atoms, 192 k-points) on 16 vCPUs, summing to 19 min.", "r²SCAN+U search for the lowest filling of the orbitals, 4 runs (12 atoms, 8 k-points, spin-polarised, light settings): 15 to 41 s each on 4 vCPUs (AMD EPYC), summing to 1.9 min.", "r²SCAN+U relaxation, 15 runs: from 12 s (12 atoms, 64 k-points, spin-polarised, 2 steps) to 2.0 min (12 atoms, 64 k-points, spin-polarised, 20 steps) on 16 vCPUs (AMD EPYC), summing to 14 min.", "r²SCAN+U single point with band energies, 2 runs (12 atoms, 150 k-points, spin-polarised): 20 s (bands at 29 k-points) and 40 s (bands at 234 k-points) on 16 vCPUs (AMD EPYC).", "Together these used 9.8 vCPU-hours."]}}